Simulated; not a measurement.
{"formula": "NiCu", "space_group": "Pmmn", "property": "altermagnetism and spin splitting", "method": {"name": "r²SCAN", "program": "dft", "known_error": "Its classing of a given order agreed with a second analysis for all 137 antiferromagnets in our tests, so it is as sure as the calculated order and structure."}, "notes": ["The remaining notes are on the crystal's structure and ground state.", "r²SCAN can give a metal moments that are too large, or that the real one lacks, and can choose the wrong order."], "caution": "The crystal's structure or ground state is in some doubt; see the notes after the results.", "structure": {"origin_choice": 2, "cell": {"a": 2.492, "b": 3.501, "c": 5.01}, "sites": [["Ni", "2a", 0.25, 0.25, 0.1173], ["Cu", "2a", 0.25, 0.25, 0.6258]], "relaxed_in": "r²SCAN", "starting_structure": "a calculated one from the Alexandria database"}, "values": {"is_altermagnet": false, "largest_spin_moment_within_a_sphere_μB": 0.59}, "ground_state": {"method": "r²SCAN", "program": "dft", "energy_above_hull_meV_per_atom": 49, "magnetic_order": "antiferromagnetic", "kind_of_order_is_decided_in_this_method": false}, "notes_on_the_results": {"notes": ["In the calculated order, spins are parallel out to 4.29 Å, and opposed in all of the Ni–Ni pairs at 4.40 Å and in none at 4.98 Å. The real crystal's pattern can be another.", "It isn't an altermagnet, since a translation takes one spin's atoms to the other's, which makes the two spins' bands the same at every k-point. None of the orders that were searched is one.", "The remaining notes are on the crystal's structure and ground state.", "Another structure of this formula, one from the Materials Project in space group R-3m, lies 10 meV per atom below the crystal.", "The magnetic order is undecided, since the lowest states are too close to rank with confidence."]}}